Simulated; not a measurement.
{"formula": "BiSn5Se7", "space_group": "Cmcm", "property": "relaxed structure and formation energy", "method": {"name": "r²SCAN+rVV10", "program": "dft"}, "notes": ["A learned potential took the relaxation's first steps, and DFT finished it. No distortion of lower symmetry was looked for, except any that an order of spins or orbitals brings, so the crystal may be unstable against one.", "The values with spin–orbit coupling rest on a further run, with no atom moved. All the others leave it out. In our tests on four compounds of Pb, formation energies lay 0.12 eV per atom below measured enthalpies on average without the coupling, and 0.03 below with it.", "The hull is built from a list of measured and predicted phases of these elements, in the same method. Most of those were relaxed by a learned potential and then loosely by DFT, which in a few left the potential's cell as it was.", "Without spin–orbit coupling, which lowers free atoms of Tl, Pb, Bi and Po, the cohesive energy is too high.", "The states at the Fermi level are averaged over about 0.1 eV.", "A label such as Sn1 counts that element's sites, in the structure's order.", "The formation energy is relative to rhombohedral Bi, grey Sn and trigonal Se.", "Our list of phases has no other structure of this formula, so none was compared."], "values": {"formation_energy_eV_per_atom": -0.419, "energy_above_hull_meV_per_atom": 48, "cohesive_energy_eV_per_atom": 3.4, "band_gap_eV": 0.0, "states_at_fermi_level_per_eV_per_atom": 0.37, "unenhanced_sommerfeld_coefficient_mJ_per_K2_per_mol_of_atoms": 0.86, "density_g_per_cm3": 6.43, "volume_Å3_per_atom": 26.93, "magnetic_order": "none", "formation_energy_with_spin_orbit_eV_per_atom": -0.397, "band_gap_with_spin_orbit_eV": 0.0, "states_at_fermi_level_with_spin_orbit_per_eV_per_atom": 0.38, "dimensions_of_bonding": 3, "is_polar": false, "nearest_neighbours_Å": {"Sn–Se": 2.8, "Bi–Se": 2.91}, "neighbours": {"Bi": "6 Se (2 at 2.91 and 4 at 3.07 Å) [BiSe₆ trigonal prism]", "Sn1, Sn2 and Sn3": "6 Se at 2.80 to 3.13 Å [SnSe₆ octahedron, uneven bonds, angles 86 to 96°]", "Se1": "2 Sn at 2.85 Å and 2 Bi at 2.91 Å", "Se2": "5 Sn (2 at 2.90, 2 at 2.91 and 1 at 3.00 Å)", "Se3": "3 Sn (1 at 2.80 and 2 at 2.96 Å) and 2 Bi at 3.07 Å", "Se4": "6 Sn at 2.92 to 3.13 Å"}, "lowest_mixture_of_other_formulas": [{"formula": "SnSe", "space_group": "Pnma", "share_of_atoms": 0.692, "formation_energy_eV_per_atom": -0.478, "structure_is_from": "the Materials Project"}, {"formula": "Bi2Se3", "space_group": "R-3m", "share_of_atoms": 0.192, "formation_energy_eV_per_atom": -0.439, "structure_is_from": "the Materials Project"}, {"formula": "SnSe2", "space_group": "P-3m1", "share_of_atoms": 0.115, "formation_energy_eV_per_atom": -0.443, "structure_is_from": "the Materials Project"}], "energy_above_that_mixture_meV_per_atom": 48}, "structure": {"cell": {"a": 4.102, "b": 13.713, "c": 24.898}, "sites": [["Bi", "4c", 0, 0.2099, 0.25], ["Sn", "4a", 0, 0, 0], ["Sn", "8f", 0, 0.27, 0.5768], ["Sn", "8f", 0, 0.4611, 0.1491], ["Se", "4c", 0, 0.5597, 0.25], ["Se", "8f", 0, 0.0916, 0.1094], ["Se", "8f", 0, 0.1852, 0.679], ["Se", "8f", 0, 0.3649, 0.0374]], "relaxed_in": "r²SCAN+rVV10", "before_relaxation": {"source": "a calculated one from the Alexandria database", "space_group": "Cmcm", "cell": {"a": 4.151, "b": 14, "c": 25.113}, "sites": [["Bi", "4c", 0, 0.2175, 0.25], ["Sn", "4a", 0, 0, 0], ["Sn", "8f", 0, 0.2679, 0.5763], ["Sn", "8f", 0, 0.4663, 0.1498], ["Se", "4c", 0, 0.569, 0.25], ["Se", "8f", 0, 0.093, 0.1082], ["Se", "8f", 0, 0.1823, 0.6785], ["Se", "8f", 0, 0.3656, 0.0378]]}}, "notes_on_the_results": {"notes": ["Through its 6 Se, Bi shares faces with 2 Bi, edges with 2 Sn, and corners with 12 Sn. Through its 6 Se, Sn1 shares edges with 12 Sn, and corners with 4 Sn (Sn–Se–Sn 179°). Through its 6 Se, Sn2 shares edges with 10 Sn, and corners with 2 Bi and 5 Sn (Sn–Se–Sn 176 to 179°). Through its 6 Se, Sn3 shares edges with 1 Bi and 7 Sn, and corners with 4 Bi and 4 Sn (Sn–Se–Sn 123 to 179°).", "No moments survive from a start with parallel spins."], "on_the_method": {"known_error": "On compounds with a large volume per atom in our tests, it missed measured formation enthalpies by 0.06 eV per atom and volumes by 1.7% on average. Its competing phases and elements may have used any of our builds. Put on one zero, their energies agreed within 0.13 meV per atom in nine of ten, but about one magnetic run in fifty ended in another state."}}, "run_times": {"relaxation_and_ground_state": ["The learned potential PET-MAD, first guess at the structure, which DFT may not use (26 atoms): 12 s on 4 vCPUs (Intel Xeon).", "r²SCAN+rVV10 single point, 4 runs (26 atoms): from 31 s (48 k-points, spin-polarised, light settings) to 48 s (48 k-points, light settings) on 16 vCPUs (Intel Xeon), summing to 2.5 min.", "r²SCAN+rVV10 relaxation, 2 runs (26 atoms, 7 steps): 44 s (160 k-points) and 68 s (54 k-points) on 16 vCPUs.", "r²SCAN+rVV10 single point with band energies (26 atoms, 80 k-points, bands at 76 k-points): 64 s on 16 vCPUs (Intel Xeon).", "r²SCAN+rVV10 single point with density of states (26 atoms, 54 k-points, 432-point k-mesh for the density of states): 21 s on 16 vCPUs (AMD EPYC).", "r²SCAN+rVV10+SOC single point with density of states (26 atoms, 54 k-points, 432-point k-mesh for the density of states): 3.0 min on 16 vCPUs (Intel Xeon).", "Together these used 2.4 vCPU-hours."]}}